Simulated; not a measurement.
{"formula": "Bi3SbO7", "space_group": "P-1", "property": "point defect", "of": {"defect": "Sb on Bi's site", "site": ["Bi", "2i", 0.2647, 0.4962, 0.8777]}, "method": {"name": "r²SCAN supercell at one k-point, searched from several starting structures in PBEsol, corrected for its size, and set against HSE06's band edges", "program": "VASP 6.6.1, with our DFT code for the band edges and the permittivity, and pydefect 0.10.1 for the correction"}, "notes": ["An electron that might trap itself beside it wasn't sought. Only the nearest neighbours are listed, so longer bonds may be left out. In such a compound of Bi, HSE06's gap may be too wide as well as too narrow, and the levels' depths err with it. The edges' error also passes into the formation energies of charged states, and of those with a shallow or localised carrier.", "The remaining notes are on the crystal's structure and ground state.", "With spin–orbit coupling a gap in r²SCAN is usually too narrow, so it needn't be nearer the real one than the gap without."], "caution": "Some of these results are doubtful; see the notes after them.", "values": {"host_band_gap_eV": 3.53, "stable_charges": [2, 0], "further_charges_may_be_stable": true, "transition_levels": [{"charges": "+2/0", "above_valence_band_eV": 1.18, "below_conduction_band_eV": 2.35}], "formation_energy_with_fermi_level_at_valence_band_top_eV": {"+2": -2.17, "+1": -0.68, "0": 0.19}, "formation_energy_with_fermi_level_in_mid_gap_eV": 0.19, "growth_for_these_energies": {"favours_the_defect": "most", "chemical_potentials_from_elements_at_0_K_eV": {"Sb": -0.34, "Bi": 0.0}, "in_equilibrium_with": ["elemental Bi", "solid BiSbO₄ from the Materials Project"]}, "opposite_growth": {"chemical_potentials_from_elements_at_0_K_eV": {"Sb": -3.28, "Bi": -1.56}, "in_equilibrium_with": ["O₂ gas at 1000 K and 1 bar", "solid Bi₂O₃ from the Materials Project"], "adds_to_formation_energy_eV": 1.38}, "capture_of_a_carrier": {"charge_before": 2, "captures": "electron", "zero_phonon_line_eV": 2.03, "relaxation_energy_eV": 1.41, "mean_phonon_energy_meV": 45, "huang_rhys_factor": null, "classical_barrier_to_nonradiative_capture_eV": 0.07, "emission_peak_if_radiative_eV": null, "emission_width_at_300_K_eV": null}}, "structure": {"cell": {"a": 6.643, "b": 7.032, "c": 7.62, "alpha": 73.5, "beta": 89.24, "gamma": 75.84}, "sites": [["Bi", "2i", 0.2611, 0.543, 0.3678], ["Bi", "2i", 0.2647, 0.4962, 0.8777], ["Bi", "2i", 0.4883, 0.009, 0.2557], ["Sb", "1a", 0, 0, 0], ["Sb", "1b", 0, 0, 0.5], ["O", "2i", 0.0942, 0.9279, 0.2687], ["O", "2i", 0.1118, 0.7026, 0.6189], ["O", "2i", 0.1141, 0.7017, 0.0355], ["O", "2i", 0.2738, 0.0576, 0.524], ["O", "2i", 0.2741, 0.0499, 0.9424], ["O", "2i", 0.4703, 0.3775, 0.1839], ["O", "2i", 0.4722, 0.3381, 0.6371]], "relaxed_in": "r²SCAN", "starting_structure": "a measured one from the Crystallography Open Database"}, "ground_state": {"method": "r²SCAN", "program": "our DFT code", "energy_above_hull_meV_per_atom": 0, "magnetic_order": "none"}, "notes_on_the_results": {"notes": ["Charges from +2 to −2 were calculated, in a supercell of 66 atoms whose images lie 10.0 Å apart. There, at one mean-value k-point, away from Γ, VASP relaxed 18 defect structures with PBEsol, and then, with r²SCAN, the best at each charge that the defect held. A relaxation stops, often at its first step in the second functional, once it is predicted to gain under 4 meV more in the first or 8 meV in the second, and that gain is counted. One that runs out of steps may have up to 50 meV left. The size correction (after Kumagai and Oba) uses a static permittivity of 18 to 54 by axis. Of three sites it is on the one that is lowest at a charge of 0, by 0.26 and 0.31 eV in PBEsol. Its other charges were started only there, and on another site its levels may differ.", "Aligned by the mean electrostatic potential, HSE06's valence-band top lies 0.51 eV below r²SCAN's, and its conduction-band bottom 0.22 eV above r²SCAN's, whose gap is 2.80 eV with the supercell's settings. These values leave out spin–orbit coupling, which narrows the ground state's gap by 0.25 eV. Unless it is said below, a deep level stays put while those edges move, so its depth changes by that edge's shift.", "The level (+2/0) takes more than one electron at once (negative U), and there the charge +1 lies 0.32 eV higher.", "At a charge of 0, it has 5 O at 2.00 to 2.70 Å, where Bi had 5 O at 2.15 to 2.61 Å. At a charge of +2, it has 5 O at 1.96 to 2.03 Å, where Bi had 5 O at 2.15 to 2.61 Å, and lies 0.4 Å off the site, and 4 O atoms have moved 0.6 to 0.7 Å towards the defect's site.", "At a charge of +2 the defect can capture an electron from the conduction-band bottom, which frees 2.03 eV. The atoms then move, by 8.0 amu^½ Å in mass-weighted distance, and give 1.41 eV to phonons, so the emission peaks at 0.62 eV. Of that relaxation, 0.26 eV is the correction for the cell's size, mostly for the ions' polarisation beyond it. The motion and its forces are only those within the cell. By the forces that set off that motion, the phonons' mean energy is 45 meV, and so the Huang–Rhys factor is 31. That makes the band 0.60 eV wide at half its height in the cold, and 0.71 eV at 300 K. The two states' parabolas cross 0.07 eV up, which is the classical barrier to capture without light. Any error in HSE06's gap passes into these energies. This capture is at the level (+2/+1), 1.50 eV above the valence-band top and 2.03 eV below the conduction-band bottom. That isn't among the levels above, since the state at a charge of +1 misses being stable by 0.32 eV where it comes nearest. In that state, with one unpaired electron and 63% of the atoms' spin on one Sb and two O, it has 5 O at 1.95 to 2.35 Å, where Bi had 5 O at 2.15 to 2.61 Å, and lies 0.3 Å off the site. Stiff modes rule the phonons' mean energy, and far softer ones the atoms' motion, so that Huang–Rhys factor can't be trusted. By these energies so much of what the capture frees goes to phonons that it would hardly give light, so its peak and width are only for information. The electron is taken from its band's edge, though by this method it first traps itself in this crystal, by perhaps 0.17 eV, which would lower the zero-phonon line by as much. In our tests in GaN, this method's emission peaks were 0.15 to 0.9 eV too low.", "A separate search, for the crystal's doping limits, found this defect lower, with a formation energy at the valence-band top of −3.00 eV at a charge of +2, though perhaps on another site. So a stable charge or a level may be missing or wrong here.", "O₂ is taken as no richer than at 1000 K and 1 bar, and all else is at 0 K. With the Fermi level less than 1.09 eV above the valence-band top its energy is below zero, so it would form until it had pushed the Fermi level back.", "The remaining notes are on the crystal's structure and ground state.", "Without spin–orbit coupling, a wide gap in r²SCAN of an oxide of Bi is typically within about 10% of the measured edge of absorption."], "on_the_method": {"known_error": "This sort of defect wasn't checked systematically, but donors' levels deeper than 0.1 eV were 0.4 eV from measured ones on average, and anion vacancies' 0.6 eV; formation energies were 0.5 eV off for Schottky and Frenkel pairs, nearly all in halides, and a like calculation of neutral oxygen vacancies was 0.8 eV off."}}, "run_times": {"this_property": ["Our DFT code, r²SCAN single point (22 atoms, 36 k-points): 13 s on 4 vCPUs (Intel Xeon 6975P-C).", "Our DFT code, HSE06 single point with band energies (22 atoms, 36 k-points, bands at 3 k-points): 4.4 min on 16 vCPUs (AMD EPYC).", "Our DFT code, r²SCAN single point with band energies (22 atoms, 60 k-points, bands at 4 k-points): 10 s on 16 vCPUs (AMD EPYC).", "Our DFT code, r²SCAN DFPT Γ-point phonons, permittivity and Born charges with their ground state (22 atoms, 48 k-points, further k-points of its own for the field's response): 2.1 min on 16 vCPUs (AMD EPYC).", "pydefect, finite-size charge corrections, 23 runs: 2 to 3 s each on 4 vCPUs (AMD EPYC), summing to 58 s.", "Its runs, timed or not, include those on the perfect crystal, and any on an element, but not those behind its hull of competing phases."]}}